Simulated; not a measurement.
{"formula": "Lu", "space_group": "P6_3/mmc", "property": "relaxed structure and ground state", "method": {"name": "LDA", "program": "dft", "in_general": "The crystal is relaxed with density functional theory in a plane-wave PAW code, using LDA, the local density approximation, with spin. DFT starts from a learned potential's guess (PET-MAD or PET-OMat) where that lies near the starting structure, and from the starting structure too where the guess goes far. A few collinear magnetic orders are tried wherever a moment survives, and the relaxation keeps the starting symmetry unless such an order lowers it. All this is at 0 K, for perfectly ordered crystals, without zero-point energy, spin–orbit coupling, a Hubbard U or long-range dispersion forces."}, "structure": {"cell": {"a": 3.384, "c": 5.24}, "sites": [["Lu", "2c", "1/3", "2/3", 0.25]], "relaxed_in": "LDA", "starting_structure": "a measured one from the Crystallography Open Database", "before_relaxation": {"space_group": "P6_3/mmc", "cell": {"a": 3.51, "c": 5.567}, "sites": [["Lu", "2c", "1/3", "2/3", 0.25]]}}, "values": {"volume_Å3_per_atom": 25.98, "density_g_per_cm3": 11.18, "formation_energy_eV_per_atom": 0.0, "band_gap_eV": 0.0, "magnetic_order": "none"}, "measured": ["Measured at an unlisted temperature: a = 3.510 Å and c = 5.567 Å (Harris and Raynor, Journal of the Less-Common Metals 17, 336, 1969; COD 1538083). The relaxed volume is 12.5% smaller."], "notes_on_the_results": {"notes": ["Relaxed Lu: space group P6_3/mmc, 2 atoms in the primitive cell, 25.98 Å³ per atom, 11.18 g/cm³", "Neighbours: Lu has 12 Lu (6 at 3.27 and 6 at 3.38 Å) [anticuboctahedron].", "Formation energy: 0.000 eV per atom, from hcp Lu (space group P6_3/mmc).", "Magnetism: no moments. No lower state came from starting with parallel or opposed spins.", "Band gap (LDA): none, so it is a metal. The density of states at the Fermi level, averaged over about 0.1 eV, is 1.48 per eV per atom."]}, "run_times": {"this_calculation": ["LDA single point, 7 runs: from 2 s (2 atoms, 1,176 k-points, light settings) to 19 s (4 atoms, 784 k-points, spin-polarised, light settings) on 4 vCPUs, summing to 58 s.", "LDA relaxation, 2 runs (2 atoms, 4 steps): 8 s (2,025 k-points) and 16 s (5,200 k-points) on 4 vCPUs (AMD EPYC).", "LDA single point with band energies (2 atoms, 1,152 k-points, bands at 304 k-points): 4 s on 4 vCPUs (AMD EPYC).", "Together these used 5.7 vCPU-minutes."]}}